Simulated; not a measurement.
{"formula": "Cu2V2O7", "space_group": "Fdd2", "property": "vacancy", "of": {"defect": "Cu vacancy", "charge": 0}, "method": {"name": "r²SCAN supercell, relaxed in a fixed cell", "program": "dft", "known_error": "In 25 pure metals the vacancy's energy was 0.3 eV from the measured one on average and up to 1.1 eV off, and five vacancies other than O's in compounds with a gap were 0.2 to 1.1 eV too low; no alloy or metallic compound was checked, and of magnetic compounds only two oxides, whose O vacancies were 0.3 and 0.9 eV too high."}, "notes": ["Only the neutral defect was calculated, though in a crystal with a gap a charged one may cost less.", "The remaining notes are on the crystal's structure and ground state.", "A real form can lie above another if it is made at high pressure or temperature. DFT can also misrank two forms, as r²SCAN puts rutile above anatase, and hcp Co above bcc.", "r²SCAN can choose the wrong magnetic order, or give one to a crystal that really has none."], "caution": "The crystal's structure or ground state is in some doubt; see the notes after the results.", "structure": {"cell": {"a": 8.594, "b": 20.524, "c": 6.371}, "sites": [["Cu", "16b", 0.1184, 0.0851, 0], ["V", "16b", 0.0958, 0.3002, 0.7309], ["O", "8a", 0, 0, 0.3985], ["O", "16b", 0.0562, 0.248, 0.2713], ["O", "16b", 0.0586, 0.3563, 0.5279], ["O", "16b", 0.0987, 0.0883, 0.7036]], "relaxed_in": "r²SCAN", "starting_structure": "a measured one from the Crystallography Open Database"}, "values": {"formation_energy_with_its_atom_put_in_its_element_eV": null, "element_as": null, "change_of_net_moment_muB": null}, "ground_state": {"method": "r²SCAN", "program": "dft", "energy_above_hull_meV_per_atom": 8, "magnetic_order": "antiferromagnetic"}, "notes_on_the_results": {"notes": ["Its energy isn't settled. It changes the moments of atoms over 5.1 Å away by up to 0.8 μB, so the supercell has left the crystal's magnetic state. In a supercell of 88 atoms that repeats every 10.7 Å, the calculation gave 3.82 eV for the vacancy, against fcc Cu (space group Fm-3m). The cell's net moment changed by 1.00 μB. A lone vacancy's energy in this crystal may be very different, so nothing here counts as a value. A learned potential (PET-OMat) gave DFT its first guess. Four further starting structures for DFT had a new bond between two of the vacancy's anions. Those gave no clearly lower form.", "The remaining notes are on the crystal's structure and ground state.", "The crystal lies 8 meV per atom above another structure of this formula, a measured one (COD 9009357) in space group C2/c.", "Without a U, the gap in r²SCAN of a compound with moments on an open d shell can be several times too narrow."]}, "run_times": {"this_property": ["The learned potential PET-OMat, relaxations of a supercell with a vacancy (87 atoms, 1 defect position): 4.2 min on 16 vCPUs (AMD EPYC).", "r²SCAN relaxation in a fixed cell, 7 runs (9 k-points, spin-polarised): from 2.6 min (88 atoms, 6 steps) to 8.3 min (87 atoms, 17 steps) on 16 vCPUs (AMD EPYC), summing to 32 min.", "r²SCAN single point, 4 runs (spin-polarised): from 25 s (22 atoms, 72 k-points) to 3.0 min (87 atoms, 18 k-points) on 16 vCPUs (AMD EPYC), summing to 7.9 min.", "r²SCAN single point (22 atoms, 36 k-points, spin-polarised): 37 s on 4 vCPUs (AMD EPYC).", "Together these used 12 vCPU-hours.", "Its runs, timed or not, include those on the perfect crystal, but not any shared ones behind its element's energy."]}}